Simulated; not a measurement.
{"what": "the Ge 2p and O 1s XPS lines at a defect", "defect": "a dangling bond on Ge, backed by three Ge", "place": "2.3 Å into the Ge from interface 1, Ge(001) under GeO₂", "stack": "GeO₂ on Ge(001) (model 2)", "series": ["XPS lines: the dangling bonds of one stack, in a stack of GeO₂ on Ge(001) (model 2)"], "model": "The clean cell has 192 atoms and is 11.4 × 11.4 Å in the plane. It repeats 18 Å of Ge and 10 Å of amorphous GeO₂, with no vacuum. In the plane the Ge has r²SCAN's lattice constant (a = 5.677 Å). The film is one small, fully bonded network of about 3.7 g/cm³, which stands in for the glass. The channel's atoms with one, two and three bonds to O number 3, 6 and 1 at interface 1, and 3, 3 and 4 at interface 2. The cell is one of 48 networks that were annealed by switching bonds under a model of springs, with four H atoms on chosen sorts of site. The learned potential PET-MAD relaxed the lowest, and r²SCAN chose among eight for a low energy, a clean gap, a small field in the channel and a usual density. The cell was aged until 47 anneals and pushes with PET-MAD proposed nothing that r²SCAN put 0.01 eV lower. r²SCAN then relaxed its atoms and its period. A real interface has many local structures, and this is only one.", "method": "XPS binding energies by ΔSCF in VASP 6.6.1, with plane waves to 420 eV and PAW potentials, in the screened hybrid HSE06, the meta-GGA r²SCAN and the GGA PBEsol, each self-consistent. A binding energy is the total energy with one core electron taken from one atom, less the ground state's, with the atoms held. The valence electrons relax about the hole. The hole is spherical and has no spin, and the other core electrons are frozen, so there are no multiplets, spin–orbit splittings, satellites or widths. The structures were relaxed beforehand in our DFT code's HSE06. The runs have the one k-point (¼, ¼, ¼). The electron leaves the cell, and the hole's periodic images are removed by this study's own solution of Komsa and Pasquarello's model, with the layers' calculated optical permittivities. That leaves a lone hole at its nearest interface, with the thick layer on each side going on for ever, and with any layer of under 8.5 Å between them as it is. No layer has free carriers. The defect has the lowest form that a search found near its site, from starts that were built by rule or proposed by learned potentials. It's named as it was built, and its bonds show what it became. Only a few of the added and near atoms have a hole. Most near ones were picked for a bond to an added atom or for the largest change of their potential in our DFT code, so they aren't typical. Each charge has the spin that a search for lower electronic states found in our DFT code, and keeps it with the hole. Of the charges that stayed at the defect, those given are up to three that HSE06 has lowest as the Fermi level crosses the gap of Ge, with the one at its top, and the neutral one of a bare O vacancy. None under −4 was tried, and those over +4 only for some impurities and added protons. The defect's own images are removed by that model too, with static permittivities, and its cell is lined up with the clean stack at the far atoms. The PAW files are Ge_d_GW, H and O. VASP's warning from BRMIX comes once, as a charged cell's run starts from neutral atoms' densities, and is harmless there. Where mixing didn't settle, a run went on by direct minimisation, and any error from FEXCP is that first try's.", "known_errors": "Against measurements, this study's HSE06 values (r²SCAN's at metals) were off on average by 0.32 eV (28.4%) in 55 shifts of atoms at interfaces or defects (with the right sign in 50 of the 51 of 0.3 eV or more), 0.33 eV (12.1%) in 16 shifts between layers (with the right sign in 16 of the 16 of 0.3 eV or more) and 0.42 eV (42% of a typical shift of 1 eV) in 38 lines counted from another element's or from a metal's Fermi level. Our marks are 25% with nine right signs in ten for each of the first two groups, and 0.5 eV for the third. By those, the first misses. Without GeO₂'s values, whose miss led us to change Ge's PAW file, the first group was 0.29 eV (26.6%) off, and the first misses. 49 more measured values have no calculated one. A measured peak's assignment to a bonding is itself often inferred, and some were measured on another shell, as Ga's and Ge's 3d. Of the shifts in the first two groups, Ge's 5 were 0.70 eV (39%) off, too small; O's 12 were 0.50 eV (32.1%) off. As a test of the frozen core, HSE06's shifts between gas molecules were set against all-electron ΔSCF in PySCF: Ge 2p was, on average over 4 shifts, 0.04 eV (1%) too large; O 1s was, on average over 15 shifts, 0.02 eV (1%) off. In r²SCAN, a cell of twice the area moved six shifts in three clean stacks by up to 0.04 eV (4% of a shift of 1 eV), and a 4 × 4 mesh of k-points by up to 0.01. A shift between two layers includes this model's interface dipole. Its error can only be judged from the band offsets, which have the functional's own error too. In our DFT code's HSE06 its barrier for holes from Ge into amorphous GeO₂, as a mean over its interfaces, is 0.71 eV (18%) under the median of 3 laboratories' measurements, which span 0.9 eV. Over this study's defects the size checks average 0.02, 0.03 and 0.07 eV at charges 0, ±1 and ±2 (about 9, 3 and 6% of the initial-state changes), though far-reaching forms have none. At ±3 and ±4, where few have one, the correction for the defect's images averages 0.4 eV (25%). No higher charge has one, so those are the least sure. ", "conventions": "A shift is positive where the binding energy is higher, and counts from a layer's mean line in the clean stack: Ge 2p from that of the Ge and O 1s from that of the amorphous GeO₂. A mean line is that of the layer's regular inner atoms, with their mean initial state and the mean screening of up to three of them. A shift's initial-state part is that of the core's Kohn–Sham level in the ground state, and its final-state part is the rest, which comes from how the hole is screened. Each binding energy is calculated as a difference from the same line in a gas, and put on an absolute scale by the measured O 1s at 539.9 eV in H₂O (as given in Huang, J. Chem. Theory Comput., 20, 7990, 2024). A shift uses no measured value. The valence edge of Ge is its bulk's, at the layer's middle in the clean stack, in each functional's own bands, and a crystal's includes spin–orbit coupling. Its distance from this cell's last filled level is our DFT code's, with r²SCAN's for PBEsol. A measurement from the Fermi level is higher by that level's height over the edge. An IAO charge is an atom's charge in our DFT code's intrinsic atomic orbitals, in HSE06, without the hole. Atoms keep their numbers in the clean stack. A depth counts from the plane that divides two layers, which an interface's own atoms can lie on either side of. Both interfaces are Ge(001) under GeO₂. Added atoms follow the last. A change is an atom's binding energy with the defect, less its own in the clean stack. Places in Å count from the defect's centre, with z across the layers. A size check is what a cell of twice the area, relaxed again, would add to a line's initial-state part, going by the potential at that atom in our DFT code's HSE06. The values don't include it.", "mean_lines_of_the_clean_stack": [{"line": "Ge 2p", "layer": "Ge", "inner_atoms": 67, "of_which_a_hole_counts_in_the_mean": 1, "shift_eV": "the zero", "Ge 2p binding energy from the valence edge of Ge, less that of gaseous GeH₄ from the vacuum, eV": {"HSE06": -7.54, "r²SCAN": -7.46, "PBEsol": -7.23}, "standard_deviation_of_their_initial_state_shifts_in_PBEsol_eV": 0.06, "slope_of_the_layer's_initial_state_shifts_along_z_in_PBEsol_eV_per_nm": 0.01, "part of the line that is screening by the other layers, in the continuum model, eV": 0.02}, {"line": "Ge 2p", "layer": "amorphous GeO₂", "inner_atoms": 12, "of_which_a_hole_counts_in_the_mean": 3, "shift_eV": {"HSE06": 2.24, "r²SCAN": 2.2, "PBEsol": 2.02}, "Ge 2p binding energy from the valence edge of Ge, less that of gaseous GeH₄ from the vacuum, eV": {"HSE06": -5.3, "r²SCAN": -5.26, "PBEsol": -5.21}, "standard_deviation_of_their_initial_state_shifts_in_PBEsol_eV": 0.08, "slope_of_the_layer's_initial_state_shifts_along_z_in_PBEsol_eV_per_nm": 0.16, "part of the line that is screening by the other layers, in the continuum model, eV": -0.23}, {"line": "O 1s", "layer": "amorphous GeO₂", "inner_atoms": 23, "of_which_a_hole_counts_in_the_mean": 3, "shift_eV": "the zero", "O 1s binding energy from the valence edge of Ge, eV": {"HSE06": 531.27, "r²SCAN": 531.46, "PBEsol": 531.68}, "standard_deviation_of_their_initial_state_shifts_in_PBEsol_eV": 0.1, "slope_of_the_layer's_initial_state_shifts_along_z_in_PBEsol_eV_per_nm": 0.16, "part of the line that is screening by the other layers, in the continuum model, eV": -0.22}], "the_same_atoms_in_the_clean_stack": [{"atom": "Ge90", "place": "2.3 Å into the Ge from interface 1", "bonds_angstrom": {"H98": 1.535, "Ge97": 2.402, "Ge81": 2.423, "Ge82": 2.433}, "iao_charge": 0.01, "Ge 2p shift, eV": {"HSE06": -0.14, "r²SCAN": -0.12, "PBEsol": -0.15}, "parts_of_PBEsol's_shift_eV": {"initial_state": -0.31, "final_state": 0.16}}, {"atom": "O157", "place": "0.3 Å into the Ge from interface 1", "bonds_angstrom": {"Ge118": 1.775, "Ge97": 1.783}, "bond_angles_degrees": [137], "iao_charge": -0.8, "O 1s shift, eV": {"HSE06": -1.25, "r²SCAN": -1.21, "PBEsol": -1.18}, "parts_of_PBEsol's_shift_eV": {"initial_state": 0.0, "final_state": -1.18}}], "with_the_defect": [{"charge": "−1", "net_spin_moment_mu_B": 0, "Fermi levels at which our DFT code's HSE06 has it lowest of the charges that stayed at the defect, in eV over the valence edge of Ge where that layer comes nearest, in a gap of 0.67 eV": [0.0, 0.67], "place": "2.0 Å into the Ge from interface 1", "atoms_with_a_hole": [{"atom": "Ge90", "which": "0.0 Å from the defect's centre", "place": "2.0 Å into the Ge from interface 1", "bonds_angstrom": {"Ge97": 2.459, "Ge81": 2.487, "Ge82": 2.506}, "bond_angles_degrees": [87, 92, 102], "iao_charge": -0.16, "Ge 2p shift, eV": {"HSE06": -1.17, "r²SCAN": -1.13, "PBEsol": -1.0}, "parts_of_PBEsol's_shift_eV": {"initial_state": -1.07, "final_state": 0.07}, "change_eV": {"HSE06": -1.03, "r²SCAN": -1.01, "PBEsol": -0.85}, "parts_of_PBEsol's_change_eV": {"initial_state": -0.76, "final_state": -0.09}, "size_check_eV": 0.01}, {"atom": "O157", "which": "3.5 Å from the defect's centre", "place": "0.3 Å into the Ge from interface 1", "bonds_angstrom": {"Ge118": 1.771, "Ge97": 1.802}, "bond_angles_degrees": [134], "iao_charge": -0.81, "O 1s shift, eV": {"HSE06": -1.68, "r²SCAN": -1.6, "PBEsol": -1.52}, "parts_of_PBEsol's_shift_eV": {"initial_state": -0.3, "final_state": -1.22}, "change_eV": {"HSE06": -0.43, "r²SCAN": -0.39, "PBEsol": -0.34}, "parts_of_PBEsol's_change_eV": {"initial_state": -0.3, "final_state": -0.04}, "size_check_eV": -0.01}], "near_atoms_angstrom": {"Ge90": [0.0, 0.0, 0.0], "Ge97": [-1.77, -1.5, 0.8], "Ge81": [-1.7, 0.99, -1.52], "Ge82": [1.0, -1.81, -1.42], "O157": [-3.05, -0.53, 1.63], "O153": [0.26, -1.5, 3.29], "O172": [2.82, -0.75, 2.16], "Ge106": [-0.54, -2.87, 2.43], "Ge77": [2.45, -0.43, -2.88], "O156": [2.18, 2.76, 1.59], "Ge76": [-0.38, 2.44, -2.98], "Ge95": [2.76, 2.86, -0.09], "Ge113": [-3.2, 2.39, -0.1], "Ge125": [2.47, -3.33, -0.08], "Ge110": [1.9, -1.07, 3.6], "Ge85": [3.87, 1.03, -1.44], "Ge84": [1.01, 3.88, -1.51]}, "PBEsol's initial-state changes of the near atoms' lines, with no hole, eV": {"Ge90 2p": -0.76, "Ge97 2p": -0.38, "Ge81 2p": -0.42, "Ge82 2p": -0.4, "O157 1s": -0.3, "O153 1s": -0.27, "O172 1s": -0.19, "Ge106 2p": -0.3, "Ge77 2p": -0.24, "O156 1s": -0.19, "Ge76 2p": -0.26, "Ge95 2p": -0.17, "Ge113 2p": -0.25, "Ge125 2p": -0.26, "Ge110 2p": -0.19, "Ge85 2p": -0.19, "Ge84 2p": -0.19}}], "agreement_of_the_functionals_on_the_changes": {"margin": 0.1, "all methods": {"on_each_atom's_sign": {"agree": 2, "disagree": 0}, "on_each_pair's_order": {"agree": 1, "disagree": 0}}, "r²SCAN against HSE06": {"on_each_atom's_sign": {"agree": 2, "disagree": 0}, "on_each_pair's_order": {"agree": 1, "disagree": 0}, "mean_difference": 0.03, "mean_absolute_difference_as_percent_of_the_mean_size": 4.1, "mean_absolute_difference_in_changes_between_atoms_as_percent_of_their_mean_size": 3.3}, "PBEsol against HSE06": {"on_each_atom's_sign": {"agree": 2, "disagree": 0}, "on_each_pair's_order": {"agree": 1, "disagree": 0}, "mean_difference": 0.135, "mean_absolute_difference_as_percent_of_the_mean_size": 18.5, "mean_absolute_difference_in_changes_between_atoms_as_percent_of_their_mean_size": 15.0}}, "median minutes for one hole on 32 CPUs, with each functional starting from the last one's orbitals": {"PBEsol": 7.1, "r²SCAN": 6.7, "HSE06": 57.0}, "run_times": ["single points of the ground state in VASP, in PBEsol, then r²SCAN, then HSE06, 2 runs (191 to 192 atoms): 4,860 to 7,122 s each on 32 vCPUs (AMD EPYC, Intel Xeon).", "single points with a core hole in VASP, in PBEsol, then r²SCAN, then HSE06, 11 runs (191 to 192 atoms): 2,887 to 6,057 s each on 32 vCPUs (AMD EPYC, Intel Xeon)."]}